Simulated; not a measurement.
{"formula": "CuZrF6", "space_group": "I4/mmm", "property": "magnetic ground state among collinear orders", "method": {"name": "r²SCAN", "program": "dft", "known_error": "On insulators without a U in our tests, it told rightly whether a magnet has a net moment or is an antiferromagnet in 124 of 135, missed measured ordered moments by 0.4 μB on average, and gave an order to 9 of 22 that really have none. Its competing phases and elements may have used any of our builds. Put on one zero, their energies agreed within 0.13 meV per atom in nine of ten, but about one magnetic run in fifty ended in another state."}, "notes": ["The moments are spins alone, and a site's is that within a sphere whose radius is about 0.4 of its atom's shortest bond.", "A label such as F2 counts that element's sites, in the structure's order."], "caution": "Some of these results are doubtful; see the notes after them.", "structure": {"cell": {"a": 5.584, "c": 8.371}, "sites": [["Cu", "2a", 0, 0, 0], ["Zr", "2b", 0, 0, 0.5], ["F", "4e", 0, 0, 0.2632], ["F", "8h", 0.2433, 0.2433, 0]], "relaxed_in": "r²SCAN", "starting_structure": "a calculated one from the Materials Project"}, "values": {"magnetic_order": "ferromagnetic", "kind_of_order_is_decided_in_this_method": false, "net_moment_μB_per_formula_unit": 1.0, "magnetisation_T": 0.089, "site_moments_μB": {"Cu": 0.82, "F2": 0.04}, "list_of_orders_from_another_structure_or_filling": [{"order": "spins opposed in half of the Cu–Cu pairs at 5.67 Å", "energy_meV_per_magnetic_atom": -53}, {"order": "spins opposed in 2/3 of the Cu–Cu pairs at 5.67 Å", "energy_meV_per_magnetic_atom": -46}, {"order": "parallel spins", "energy_meV_per_magnetic_atom": 0}, {"order": "no moments", "energy_meV_per_magnetic_atom": 433}]}, "ground_state": {"method": "r²SCAN", "program": "dft", "energy_above_hull_meV_per_atom": 51}, "notes_on_the_results": {"notes": ["By their coarse meshes of k-points, the list's energies can be several meV off.", "The crystal's relaxation began in space group Fm-3m with 8 atoms in the primitive cell, and didn't keep that symmetry.", "Another structure of this formula, one from the Materials Project in space group P-1, lies 6 meV per atom below the crystal.", "The magnetic order is undecided, since the lowest states are too close to rank with confidence. One of them has opposed spins and no net moment, and the values are for another.", "This is the lowest state found from 14 collinear starts. The list's distances and energies, per Cu, are from rougher runs with fewer k-points, on the structure to which parallel spins first relaxed. With the two compared states relaxed and with the full k-points, the best other state (spins opposed in 2/3 of the pairs at 5.67 Å) lies 0.2 meV per Cu higher.", "Parallel spins gain 227 meV per Cu on leaving the crystal's symmetry, under which the electrons share a degenerate level's orbitals equally. That comes from filling some of those orbitals rather than others, together with the distortion, and mostly from the filling if the atoms hardly move.", "The list is from before parallel spins gained 227 meV per Cu, so its differences hold much of that gain, and aren't couplings of the spins.", "Without a U, the gap in r²SCAN of a compound with moments on an open d shell can be several times too narrow."]}}